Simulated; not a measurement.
{"formula": "YbTa2B6", "space_group": "P6/mmm", "property": "orbital make-up of the electronic states", "method": {"name": "r²SCAN, with Löwdin's projections of the states", "program": "our DFT code", "known_error": "In our tests on 61 crystals, our DFT code and VASP agreed within 0.05 eV on a centre and 1 point on a share nine times in ten, but another choice of orbitals often changes a share by 10 to 60% of itself, and typically moves a centre by 0.1 eV, or by 0.3 for an early metal's d and 0.7 for a metal's p."}, "notes": ["Our DFT code projects the states on free atoms' orbitals, made orthogonal by Löwdin's method, and our own script averages over energy, so counts and shares are approximate.", "A shell's centre is the mean energy of the middle 80% of its filled states, over all its element's atoms, and its marks are the means around their 10% and 90% points. Its count includes its share of the bonds, so a formally empty shell has one too.", "Energies are from the Fermi level, and states are counted down to −12 eV, or −17 for Yb 5d, Ta 5d and B 2p. A shell may have gaps between its marks, so its centre is a mean and needn't be a level. Weight in a distant band can pull a mark far out, and the centre too.", "Densities of states are of both spins, and are converged to about 5%, except beside narrow peaks and in dips. Those at the Fermi level are averaged over about 0.1 eV, so beside a steep edge they take in its tail.", "The rest of the states lies in shells that aren't named, such as most elements' outer s, or in no orbital, as between the atoms. Most metals' empty p shells aren't projected on, so their neighbours' counts and shares take in part of that weight.", "The d shell of Yb is wide enough to take in part of the neighbours' states, so its weight in the filled states and at the Fermi level can be too high.", "These states are calculated without spin–orbit coupling, which would split Ta 5d and Yb 4f.", "The remaining notes are on the crystal's structure and ground state.", "r²SCAN binds trivalent Yb too weakly, by about 0.6 eV for each Yb atom beyond its usual error, and divalent YbCl₂ by 0.4, in our tests against measurement. It also puts Yb's filled 4f levels too high, which narrows the gap of a compound of divalent Yb or closes it."], "caution": "The crystal's structure or ground state is in some doubt; see the notes after the results.", "structure": {"cell": {"a": 3.109, "c": 10.451}, "sites": [["Yb", "1a", 0, 0, 0], ["Ta", "2e", 0, 0, 0.3451], ["B", "2d", "1/3", "2/3", 0.5], ["B", "4h", "1/3", "2/3", 0.1836]], "relaxed_in": "r²SCAN", "starting_structure": "a guess, made by putting other elements into another crystal's structure, and relaxing or resizing it with learned potentials"}, "values": {"filled_shells": {"Yb 5d": {"electrons_per_atom": 2.0, "centre_eV": -4.2, "lower_mark_eV": -11.3, "upper_mark_eV": -0.7}, "Yb 4f": {"electrons_per_atom": 13.5, "centre_eV": -0.43, "lower_mark_eV": -0.7, "upper_mark_eV": -0.3}, "Ta 5d": {"electrons_per_atom": 3.9, "centre_eV": -4.69, "lower_mark_eV": -10.0, "upper_mark_eV": -1.1}, "B 2p": {"electrons_per_atom": 2.5, "centre_eV": -5.48, "lower_mark_eV": -10.2, "upper_mark_eV": -2.4}}, "states_at_the_fermi_level_per_eV_per_atom": 0.28, "mean_states_per_eV_per_atom_in_ranges_from_the_fermi_level": {"−1.5 to 0 eV": 1.18, "−0.3 to 0 eV": 1.17, "0 to 0.3 eV": 0.21, "0 to 1.5 eV": 0.23}, "shares_at_the_fermi_level_percent": {"Yb 4f": 43, "Ta 5d": 27, "B 2p": 17, "Yb 5d": 10, "the rest": 3}, "states_at_the_fermi_level_per_eV_per_atom_of_its_element": {"Yb 5d": 0.24, "Yb 4f": 1.1, "Ta 5d": 0.34, "B 2p": 0.073}}, "ground_state": {"method": "r²SCAN", "program": "our DFT code", "energy_above_hull_meV_per_atom": 0, "magnetic_order": "none"}, "notes_on_the_results": {"notes": ["Within 1.5 eV of the Fermi level the density of states, per eV and atom and averaged over about 0.1 eV, is highest (3.55) at −0.35 eV. It stays above half of that from −0.62 to −0.23 eV. Within 1.5 eV of the Fermi level it is lowest (0.17) at the lower end of that range.", "The remaining notes are on the crystal's structure and ground state.", "Spin–orbit coupling takes the ground state's density of states at the Fermi level from 0.28 to 0.67 per eV per atom. So large a change may come from a sharp peak, and is then unreliable."]}, "run_times": {"this_property": ["Our DFT code, r²SCAN single point with density of states (9 atoms, 676 k-points, 4,032-point k-mesh for the density of states): 50 s on 4 vCPUs (Intel Xeon)."]}}